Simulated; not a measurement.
{"defect": "a vacancy of N", "passivant": "F", "place": "0.8 Å into the GaN from interface 2, the N face, (000-1), of GaN under Al₂SiO₅", "stack": "Al₂SiO₅ on GaN(0001)", "series": ["the passivants of one N vacancy (at N4, a vacancy of N) in a stack of Al₂SiO₅ on GaN(0001), by the passivant"], "model": "The clean cell has 275 atoms and is 11.5 × 11.5 Å in the plane. It repeats 13 Å of GaN and 11 Å of amorphous Al₂SiO₅, with no vacuum. The cell is a periodic stack of 13 Å of GaN(0001), at its own r²SCAN lattice in the plane, and 11 Å of amorphous Al₂SiO₅, of about 2.8 g/cm³. The channel's two faces have 14 Ga–O, 7 N–Al, 5 N–Si, 3 N–H and 1 Ga–H bonds. The film has just enough oxygen to close every shell. The learned potentials NEP89 and PET-MAD melted the film and cooled it over about 110 ps, with restraints that kept the faces' chosen bonds, the layers and a small dipole, and kept it from crystallising. It was chosen from several such quenches for a clean gap and a weak field in the channel, in r²SCAN. r²SCAN made and undid 12 defects in it, to let it settle, and relaxed its atoms and its period. A real interface has many local structures, and this is only one model.", "method": "Plane-wave PAW DFT in our DFT code, with waves that fade out about a cutoff of 510 eV and end at 561, the one k-point (¼, ¼, ¼) and 0.01 eV of Gaussian smearing. The meta-GGA r²SCAN and the screened hybrid HSE06 each relaxed all the atoms, at a fixed lattice. The learned potential PET-MAD, which knows no charge, relaxed 80 starts of the bare defect and 52 with the passivant, and proposed their forms. Rough neutral single points, and then the relaxed states' orbitals, suggested which charges could be stable with the Fermi level between about -0.9 and 4.8 eV on HSE06's scale below. No charge past ±4 was tried, nor past ±2 in a cell that differs from the clean one only by an O atom or an added H. r²SCAN relaxed the likeliest forms, and any that were built by rule, with the charge +3, +2, +1, 0, −1, −2, −3 or −4 when bare and +2, +1 or 0 with the passivant. In each charge that the bare defect or the passivated one held, it also relaxed any new form among the lowest two that another learned potential found from those forms and 32 or more distortions. For the bare and the passivated defect that search had two rounds, whose starts and forms are counted together, repeats included. The second had more and other distortions, and handed up to twice as many forms to r²SCAN. HSE06 relaxed the lowest of them, and further starts. Each charge's lowest state was then solved again with a free spin and a search for lower electronic states. A charge counts only if it stays at the defect, and its periodic images are removed by this study's own solution of Komsa and Pasquarello's model for layered dielectrics. The single points are only of the charges that HSE06 holds. So small a cell can't show a shallow level. A layer's band edges are calculated apart, in the same functional on a k-mesh, and lined up by the potential at its inner atoms. They are the bulk material's, and lack a thin layer's confinement, though a monolayer's are those of the lone sheet. A crystal's have r²SCAN's shift from spin–orbit coupling, which nothing else has, and a glass's lie in the tails of its bands. No energy has vibrations or temperature.", "known_errors": "Against 10 measured activation energies of H₂'s reaction with dangling bonds and of the H's loss, with zero-point terms, HSE06 was 0.35 eV off on average (16% of their size). That missed our marks, but beat predicting no change between like cases. The others' mean misses were: HISS 0.36 eV (17%), r²SCAN 0.39 eV (18%). At the Si and Ge of a channel, its barriers counted from H₂ in the gas were on average 0.33 eV too low (21%), and its energies to free an H atom 0.48 eV too high (18%). Some of the measured barriers count from H₂ dissolved in the oxide, which could move that first error by 0.1 eV (6%) either way. Those are all in Si, SiGe, SiC or SiO₂, and no other material's, passivant's or step's energy was checked. r²SCAN's anharmonic X–H stretches were on average 2.6% from 12 measured ones, some of them on free surfaces. That failed our check, as it did no better between like cases than predicting no change. Against 10 measured levels of dangling bonds at Si and SiC under SiO₂, HSE06 was 0.58 eV off on average (28% of the gap). That failed our check, as it did no better between like cases than predicting no change. On Si its +1/0 levels were on average 0.31 eV too low (28%), and its 0/−1 levels 0.13 eV too high (12%). On SiC those of a C adatom over a second-layer C, which may not be the measured centre, were 2.01 eV too high (62%). On the hollow site, which was tried afterwards, its +1/0 level was 0.43 eV too low (13%), and its 0/−1 level 0.92 eV too high (28%). Against 46 measured levels of main-group defects in bulk crystals, placed in the middle of such stacks' channels, HSE06 gave a value for 43, and was 0.13 eV off on average (7% of the gap). That missed our marks, but beat predicting no change between like cases. Against 24 measured levels of transition metals placed likewise, HSE06 was 0.18 eV off on average (13% of the gap). That passed our check. Against 9 measured levels in insulators, which are less surely assigned, HSE06 gave a value for 7, and was 0.54 eV off on average (8% of the insulator's calculated gap), mostly too low. That missed our marks, but beat predicting no change between like cases. Against 36 measured valence offsets at insulators, HSE06 was 0.73 eV off on average (36% of their size), mostly too low. That missed our marks, but beat predicting no change between like cases. HSE06's isotropic hyperfine couplings were a median of 22% from 9 measured ones. That missed our marks, but beat predicting no change between like cases. A 4×4 k-mesh moved r²SCAN's formation energies of seven defects by up to 0.03 eV (about 1%) in a stack on Si that is 12 Å wide, and a Si vacancy's by 0.18 eV (about 5%) in one of 11 Å. The search for forms had one round unless the method says two, and it can miss a lower one, above all in a glass. After one round, a harder search put some charge over 0.1 eV lower in r²SCAN in 18 of 70 random defects, by 0.55 eV on average (19% of those formation energies) and up to 1.3. After two, a third round did so in 8 of 50 others, by 0.47 eV on average (23% of those formation energies) and up to 1.0. A state with fewer than two unpaired electrons had our DFT code's light search for lower electronic states, and its standard one lowered none of 180 such states. In 139 defects, VASP's r²SCAN levels on the same structures differed by 0.02 eV on average (0.8% of the first layer's HSE06 gap). In 73 cases drawn at random, a wider search from another seed found a passivated form over 0.1 eV lower in r²SCAN for 21, by up to 3.44 eV (74% of its binding energy). In 69 cases, VASP's r²SCAN binding energy on the same structures differed by 0.03 eV on average (0.5%).", "notes": ["The lone interstitial: In HSE06's charge −1 it brings the new bonds Ga51–F276, Ga52–F276 and Ga55–F276. Charge +3 and +2 is lower in part of the gap, with holes in a new bond between two of the stack's anions beside the F.", "At a level outside the gap of GaN, one of the two charges would in time give its carrier to those bands. It stays at the defect here, since this thin cell's gap is wider or its own atoms hold it.", "Bare: In HSE06 these atoms have left their sites in the clean stack, by up to 1.8 Å: in charge +3, +2, +1 and 0, Si269. The energies and levels of such a charge include that rearrangement.", "With the passivant: In HSE06 these atoms have left their sites in the clean stack, by up to 2.3 Å: in charge +2, Si269; in charge 0, F276, O210 and Si269. The energies and levels of such a charge include that rearrangement.", "With the passivant: In charge 0 the atoms ended in different forms in HSE06 and r²SCAN, so part of their difference is one of structure.", "With the passivant: The defect may have further levels in its own layer's wider gap, since a charge whose orbital lies in the bands of GaN can't be kept on it here.", "With the passivant: In charge 0 it lies 0.8 Å into the amorphous Al₂SiO₅ from interface 2, the N face, (000-1), of GaN under Al₂SiO₅."], "conventions": "Edges, levels and orbitals count from each functional's own valence edge of GaN, where that layer comes nearest to the bare defect, though a lone interstitial inside that layer counts from the edge at its own place. A built-in field makes that edge vary with depth, which moves any energy that changes the charge. A binding energy is what it takes to remove the passivant, and a reaction energy is negative where passivation gives energy off. An energy at an edge or at mid-gap has the Fermi level there in GaN, and each defect in its lowest held charge. Atoms keep their numbers in the clean stack, added ones follow those, and z runs across the layers. Each near atom is at its periodic image nearest the defect, so a bond may cross the cell's edge. An IAO charge is an atom's charge in our DFT code's intrinsic atomic orbitals.", "band_edges_eV": {"HSE06": {"GaN": {"valence": 0.0, "conduction": 3.21}, "amorphous Al₂SiO₅": {"valence": -0.95, "conduction": 4.77}}, "HISS": {"GaN": {"valence": 0.0, "conduction": 4.06}, "amorphous Al₂SiO₅": {"valence": -1.19, "conduction": 5.57}}, "TASK": {"GaN": {"valence": 0.0, "conduction": 3.11}, "amorphous Al₂SiO₅": {"valence": -0.77, "conduction": 5.75}}, "r²SCAN": {"GaN": {"valence": 0.0, "conduction": 2.36}, "amorphous Al₂SiO₅": {"valence": -0.7, "conduction": 3.91}}, "G₀W₀ from HSE06, in the bulk crystal, on HSE06's scale, with no like correction to the defect's levels": {"known_error": "G₀W₀'s edges aren't shown to be better than the hybrids'. It has no vertex terms or vibrations, its gap of Si is 1.41 eV, or 26% over the 1.12 measured at room temperature, and a start from r²SCAN made seven crystals' gaps 6 to 15% narrower.", "GaN": {"valence": -0.8, "conduction": 3.11}}}, "binding_energy_eV": {"against a free F atom": {"with both in charge +2": {"HSE06": 6.19, "HISS": 6.47, "r²SCAN": 6.41}, "with both in charge +1": {"HSE06": 3.25, "HISS": 3.32, "r²SCAN": 3.65}, "with both in charge 0": {"HSE06": 5.57, "HISS": 5.66, "r²SCAN": 5.36}, "at the valence edge": {"HSE06": 5.39, "HISS": 5.3, "r²SCAN": 6.22}, "at mid-gap": {"HSE06": 5.29, "HISS": 5.53, "r²SCAN": 5.39}, "at the conduction edge": {"HSE06": 5.3, "HISS": 5.66, "r²SCAN": 4.92}}, "against interstitial F, as found at one place 5.1 Å into the GaN": {"at the valence edge, with that as the fluoride ion": {"HSE06": 6.62, "r²SCAN": 6.5}, "at mid-gap, with that as the fluoride ion": {"HSE06": 4.91, "r²SCAN": 4.49}, "at the conduction edge, with that as the fluoride ion": {"HSE06": 3.31}, "at the valence edge, with that in its lowest charge, which in HSE06 is +3": {"HSE06": 3.34, "r²SCAN": 5.53}}}, "reaction_energy_at_mid-gap_eV": {"exchanging atoms with F₂ molecules": {"HSE06": -4.51, "HISS": -4.88, "r²SCAN": -4.53}, "from HF, giving off 1/2 H₂": {"HSE06": -1.61, "HISS": -1.84, "r²SCAN": -1.72}}, "effect on the gap of GaN": {"bare, it has a deep level in the gap; with the passivant, it has a deep level in the gap": ["HSE06", "HISS", "TASK", "r²SCAN"]}, "lowest_held_charges_as_the_Fermi_level_rises_through_that_gap": {"bare": {"HSE06": ["+3", "+1"], "HISS": ["+3", "+1", "0"], "TASK": ["+3", "+1", "−1"], "r²SCAN": ["+3", "+1"]}, "passivated": {"HSE06": ["+2", "0"], "HISS": ["+2", "0"], "TASK": ["+2", "0"], "r²SCAN": ["+2", "0"]}}, "charge_transition_levels_eV": {"bare": {"+3/+2, which are never the lowest together in HSE06": {"HSE06": 0.8, "HISS": 1.17, "TASK": 0.28, "r²SCAN": 0.19}, "+3/+1": {"HSE06": 0.75, "HISS": 1.13, "TASK": 0.22, "r²SCAN": 0.18}, "+2/+1, which are never the lowest together in HSE06": {"HSE06": 0.7, "HISS": 1.08, "TASK": 0.16, "r²SCAN": 0.16}, "+1/0, which are never the lowest together in HSE06": {"HSE06": 3.48, "HISS": 3.88, "TASK": 3.05, "r²SCAN": 2.8}, "+1/−1": {"HSE06": 3.41, "HISS": 4.0, "TASK": 3.05, "r²SCAN": 2.77}, "0/−1, which are never the lowest together in HSE06": {"HSE06": 3.33, "HISS": 4.12, "TASK": 3.05, "r²SCAN": 2.73}, "−1/−2": {"HSE06": 4.21, "HISS": 4.66, "TASK": 3.87, "r²SCAN": 3.49}, "−2/−3": {"HSE06": 4.46, "HISS": 4.92, "TASK": 4.11}}, "passivated": {"+2/+1, which are never the lowest together in HSE06": {"HSE06": 3.64, "HISS": 4.24, "TASK": 3.58, "r²SCAN": 2.92}, "+2/0": {"HSE06": 2.4, "HISS": 2.89, "TASK": 2.1, "r²SCAN": 2.01}, "+1/0, which are never the lowest together in HSE06": {"HSE06": 1.16, "HISS": 1.53, "TASK": 0.62}}}, "agreement_of_the_functionals": {"spread_of_the_binding_energy_at_mid-gap": "0.24 eV, or 5% of HSE06's binding energy", "all_give_the_reaction_with_the_elements_one_sign": true}, "bare_at_mid-gap_in_HSE06": [{"charge": "+1", "net_spin_moment_mu_B": 0, "atoms": [{"atom": "Si269", "bonds_angstrom": {"O180": 1.551, "O210": 1.567, "O273": 1.626, "O190": 1.726}, "bond_angles_degrees": [103.3, 103.7, 109.3, 110.0, 110.3, 119.0], "iao_charge": 1.78, "iao_charge_in_the_clean_stack": 1.7}, {"atom": "Ga19", "bonds_angstrom": {"N34": 1.946, "N14": 1.962, "N5": 1.99}, "bond_angles_degrees": [102.8, 105.2, 107.5], "iao_charge": 0.62, "iao_charge_in_the_clean_stack": 0.85}, {"atom": "Ga18", "bonds_angstrom": {"N3": 1.933, "N33": 1.942, "N13": 1.945}, "bond_angles_degrees": [104.5, 109.0, 110.1], "iao_charge": 0.68, "iao_charge_in_the_clean_stack": 0.84}, {"atom": "Ga22", "bonds_angstrom": {"N8": 1.926, "N9": 1.934, "N37": 1.937}, "bond_angles_degrees": [104.2, 104.5, 113.2], "iao_charge": 0.69, "iao_charge_in_the_clean_stack": 0.85}, {"atom": "Al174", "bonds_angstrom": {"O270": 1.66, "O266": 1.79, "O171": 1.885, "O250": 1.961}, "bond_angles_degrees": [82.0, 90.1, 109.6, 116.2, 121.5, 126.0], "iao_charge": 1.37, "iao_charge_in_the_clean_stack": 1.35}, {"atom": "O211", "bonds_angstrom": {"Si215": 1.617, "Al261": 1.74}, "bond_angles_degrees": [123.2], "iao_charge": -0.9, "iao_charge_in_the_clean_stack": -0.88}, {"atom": "Al177", "bonds_angstrom": {"O264": 1.687, "O242": 1.728, "O273": 1.794, "N8": 1.836}, "bond_angles_degrees": [88.7, 100.0, 104.9, 115.4, 122.3, 123.3], "iao_charge": 1.27, "iao_charge_in_the_clean_stack": 1.27}, {"atom": "O190", "bonds_angstrom": {"Si269": 1.726, "Si209": 1.752, "Al208": 1.869}, "bond_angles_degrees": [113.4, 119.0, 121.4], "iao_charge": -0.85, "iao_charge_in_the_clean_stack": -0.88}], "distances_across_the_defect_angstrom": {"Ga19–Ga22": 2.91, "Ga19–Ga18": 2.94, "Ga18–Ga22": 3.09, "Si269–Ga22": 4.3, "Si269–Ga18": 4.47, "Si269–Ga19": 4.98}, "new_bonds_angstrom": {"O190–Si269": 1.73, "O217–Al222": 2.02, "O219–Al232": 2.15}, "broken_bonds_angstrom": {"Al174–O211": 2.47, "Al177–O190": 2.95, "Al178–O241": 3.16, "O210–Al231": 3.04, "O219–Al222": 2.89, "O239–Si269": 3.4}, "largest_move_of_a_host_atom_angstrom": {"within 5 Å": 1.77, "beyond": 0.8}, "localised_orbitals": [{"eV": 0.04, "spin": "both", "filling": 1.0, "share_on_the_near_atoms": 0.76, "largest_shares": {"Ga19": 0.17, "Ga18": 0.13, "Ga22": 0.12, "N37": 0.06}}, {"eV": 3.74, "spin": "both", "filling": 0.0, "share_on_the_near_atoms": 0.43, "largest_shares": {"Ga18": 0.13, "Ga22": 0.09, "Ga19": 0.06, "N13": 0.03}}, {"eV": 4.27, "spin": "both", "filling": 0.0, "share_on_the_near_atoms": 0.63, "largest_shares": {"Ga19": 0.17, "Ga22": 0.15, "Ga18": 0.08, "N8": 0.05}}], "included_correction_for_periodic_images_eV": 0.06}], "passivated_in_HSE06": [{"charge": "+2", "net_spin_moment_mu_B": 0, "atoms": [{"atom": "F276", "bonds_angstrom": {"Ga19": 2.028, "Ga18": 2.099, "Ga22": 2.108}, "bond_angles_degrees": [112.9, 115.3, 116.6], "iao_charge": -0.43}, {"atom": "Al174", "bonds_angstrom": {"O270": 1.656, "O266": 1.788, "O171": 1.875, "O250": 1.96}, "bond_angles_degrees": [82.4, 90.4, 109.6, 117.5, 121.6, 125.1], "iao_charge": 1.38, "iao_charge_in_the_clean_stack": 1.35}, {"atom": "O211", "bonds_angstrom": {"Si215": 1.616, "Al261": 1.734}, "bond_angles_degrees": [124.9], "iao_charge": -0.9, "iao_charge_in_the_clean_stack": -0.88}, {"atom": "Al177", "bonds_angstrom": {"O264": 1.684, "O242": 1.725, "O273": 1.793, "N8": 1.843}, "bond_angles_degrees": [88.6, 99.9, 103.2, 115.0, 123.5, 124.6], "iao_charge": 1.28, "iao_charge_in_the_clean_stack": 1.27}, {"atom": "O190", "bonds_angstrom": {"Si269": 1.726, "Si209": 1.756, "Al208": 1.874}, "bond_angles_degrees": [113.0, 118.7, 121.9], "iao_charge": -0.85, "iao_charge_in_the_clean_stack": -0.88}, {"atom": "Al178", "bonds_angstrom": {"O219": 1.761, "O218": 1.78, "O216": 1.82, "O185": 1.883}, "bond_angles_degrees": [91.1, 94.6, 105.5, 111.4, 126.6, 131.5], "iao_charge": 1.38, "iao_charge_in_the_clean_stack": 1.35}, {"atom": "O241", "bonds_angstrom": {"Si209": 1.603, "Al176": 1.744}, "bond_angles_degrees": [116.9], "iao_charge": -0.92, "iao_charge_in_the_clean_stack": -0.88}, {"atom": "O210", "bonds_angstrom": {"Si269": 1.568, "Al229": 1.702}, "bond_angles_degrees": [149.3], "iao_charge": -0.92, "iao_charge_in_the_clean_stack": -0.9}], "new_bonds_angstrom": {"Ga18–F276": 2.1, "Ga19–F276": 2.03, "Ga22–F276": 2.11, "O190–Si269": 1.73, "O217–Al222": 2.02, "O219–Al232": 2.15, "Al231–O256": 2.17}, "broken_bonds_angstrom": {"Al174–O211": 2.54, "Al177–O190": 2.91, "Al178–O241": 3.16, "O210–Al231": 3.0, "O219–Al222": 2.9, "O239–Si269": 3.4}, "largest_move_of_a_host_atom_angstrom": {"within 5 Å": 1.76, "beyond": 0.79}, "included_correction_for_periodic_images_eV": 0.36, "near_atoms_angstrom": {"O210": [0.91, -0.51, -1.18], "Al229": [0.96, -1.81, -0.07], "Al231": [-1.93, -0.73, -0.22], "O239": [-1.85, 0.99, -0.38], "Si269": [1.33, 0.94, -1.57], "O237": [-0.8, -2.23, -0.39], "N3": [1.08, -1.47, 1.79], "Ga18": [-0.28, -0.41, 2.52], "O273": [1.98, 1.68, -0.27], "F276": [0.25, 1.57, 2.07], "N13": [-1.96, -0.75, 1.76], "O180": [0.29, 1.87, -2.25], "O256": [-2.46, -0.85, -2.33], "Si262": [-2.64, 2.31, 0.05], "O257": [2.42, -2.73, -0.23], "Al177": [3.6, 1.03, 0.16], "O190": [2.7, 0.72, -2.59], "O207": [-3.75, -1.07, -0.32], "N8": [3.39, 0.83, 1.98], "Ga22": [2.21, 2.16, 2.57], "Ga19": [-1.14, 2.97, 2.56], "O264": [4.15, -0.48, -0.33], "Al176": [0.34, 2.49, -3.85], "Al208": [3.12, -0.94, -3.35], "Al261": [-2.28, -1.7, -3.83], "O218": [-0.65, 1.17, -4.58], "O216": [1.63, -1.17, -4.33], "O242": [4.28, 2.54, -0.34], "O219": [-0.85, -1.64, -4.72], "Al178": [0.23, -0.29, -5.08], "Si209": [3.15, 2.18, -3.47], "O241": [1.94, 2.31, -4.51], "O250": [-2.51, -3.53, -3.79], "O211": [-3.71, -1.38, -4.76], "O185": [0.67, 0.37, -6.79], "Si215": [-3.93, -0.1, -5.72], "Al174": [-4.2, -3.87, -4.72], "O171": [-4.28, -5.32, -3.53], "O266": [5.67, -3.32, -4.18], "O270": [-3.9, -4.22, -6.32]}}, {"charge": "+1", "net_spin_moment_mu_B": 1, "atoms": [{"atom": "F276", "bonds_angstrom": {"Si269": 1.656, "Ga19": 2.18}, "bond_angles_degrees": [167.8], "iao_charge": -0.47}, {"atom": "Al178", "bonds_angstrom": {"O219": 1.764, "O218": 1.781, "O216": 1.847, "O185": 1.9}, "bond_angles_degrees": [88.3, 96.2, 100.7, 116.0, 117.2, 137.3], "iao_charge": 1.37, "iao_charge_in_the_clean_stack": 1.35}, {"atom": "O241", "bonds_angstrom": {"Si209": 1.636, "Al176": 1.749}, "bond_angles_degrees": [119.6], "iao_charge": -0.91, "iao_charge_in_the_clean_stack": -0.88}, {"atom": "O219", "bonds_angstrom": {"Al261": 1.69, "Al178": 1.764}, "bond_angles_degrees": [131.5], "iao_charge": -0.92, "iao_charge_in_the_clean_stack": -0.91}, {"atom": "Al222", "bonds_angstrom": {"O263": 1.767, "O248": 1.795, "O267": 1.834, "O216": 1.876, "O217": 2.273}, "iao_charge": 1.37, "iao_charge_in_the_clean_stack": 1.36}], "new_bonds_angstrom": {"Ga19–F276": 2.18, "O217–Al222": 2.27, "Si269–F276": 1.66}, "broken_bonds_angstrom": {"Al178–O241": 2.52, "O219–Al222": 2.65}, "largest_move_of_a_host_atom_angstrom": {"within 5 Å": 0.38, "beyond": 0.31}, "hirshfeld_spins": {"Ga18": 0.23, "Ga22": 0.17, "Ga19": 0.1, "F276": 0.06}, "hyperfine_couplings_MHz": [{"atom": "F276", "isotope": "F-19", "isotropic": 794.8, "principal_values": [725.6, 726.3, 932.5]}, {"atom": "Ga18", "isotope": "Ga-69", "isotropic": 595.7, "principal_values": [536.4, 537.3, 713.3]}, {"atom": "Ga22", "isotope": "Ga-69", "isotropic": 261.3, "principal_values": [221.0, 221.9, 340.9]}, {"atom": "Ga19", "isotope": "Ga-69", "isotropic": 143.3, "principal_values": [122.4, 122.7, 184.7]}], "localised_orbitals": [{"spin": "up", "filling": 1.0, "share_on_the_near_atoms": 0.56, "largest_shares": {"Ga18": 0.21, "Ga22": 0.15, "F276": 0.09, "Ga19": 0.08}}, {"eV": 2.61, "spin": "down", "filling": 0.0, "share_on_the_near_atoms": 0.58, "largest_shares": {"Ga18": 0.19, "Ga22": 0.15, "Ga19": 0.1, "F276": 0.09}}], "included_correction_for_periodic_images_eV": 0.11}, {"charge": "0", "net_spin_moment_mu_B": 0, "atoms": [{"atom": "F276", "bonds_angstrom": {"Al231": 1.853, "Al229": 1.935}, "bond_angles_degrees": [101.2], "iao_charge": -0.5}, {"atom": "Al177", "bonds_angstrom": {"O264": 1.689, "O242": 1.738, "O273": 1.782, "N8": 1.84}, "bond_angles_degrees": [87.7, 100.3, 105.1, 113.7, 121.8, 125.6], "iao_charge": 1.27, "iao_charge_in_the_clean_stack": 1.27}, {"atom": "O190", "bonds_angstrom": {"Si209": 1.695, "Si269": 1.716, "Al208": 1.88}, "bond_angles_degrees": [100.1, 118.5, 132.7], "iao_charge": -0.86, "iao_charge_in_the_clean_stack": -0.88}, {"atom": "Al178", "bonds_angstrom": {"O219": 1.745, "O218": 1.775, "O216": 1.795, "O185": 1.891}, "bond_angles_degrees": [91.7, 93.3, 107.4, 113.4, 123.2, 131.0], "iao_charge": 1.38, "iao_charge_in_the_clean_stack": 1.35}, {"atom": "O241", "bonds_angstrom": {"Si209": 1.614, "Al176": 1.743}, "bond_angles_degrees": [117.4], "iao_charge": -0.93, "iao_charge_in_the_clean_stack": -0.88}, {"atom": "O210", "bonds_angstrom": {"Si269": 1.623, "Al229": 1.817, "Al208": 2.048}, "bond_angles_degrees": [96.8, 117.5, 139.7], "iao_charge": -0.87, "iao_charge_in_the_clean_stack": -0.9}, {"atom": "Al231", "bonds_angstrom": {"O239": 1.738, "F276": 1.853, "O207": 1.911, "N13": 1.924, "O237": 1.956}, "iao_charge": 1.3, "iao_charge_in_the_clean_stack": 1.28}, {"atom": "O219", "bonds_angstrom": {"Al261": 1.689, "Al178": 1.745, "Al232": 2.237}, "bond_angles_degrees": [86.3, 128.9, 143.1], "iao_charge": -0.92, "iao_charge_in_the_clean_stack": -0.91}], "new_bonds_angstrom": {"O190–Si269": 1.72, "Al208–O210": 2.05, "O217–Al222": 2.04, "O219–Al232": 2.24, "Al229–F276": 1.94, "Al231–F276": 1.85}, "broken_bonds_angstrom": {"Al177–O190": 2.98, "Al178–O241": 3.24, "O210–Al231": 3.63, "O239–Si269": 3.81}, "largest_move_of_a_host_atom_angstrom": {"within 5 Å": 1.94, "beyond": 0.84}, "included_correction_for_periodic_images_eV": 0.0}], "higher_forms_with_the_passivant": {"charge +2": {"r²SCAN": [{"eV_higher": 0.55, "net_spin_moment_mu_B": 0, "new_bonds_angstrom": {"Ga18–F276": 2.11, "Ga19–F276": 2.02, "Ga22–F276": 2.14, "O217–Al222": 2.15, "O219–Al232": 2.17, "Al231–O256": 2.1}, "broken_bonds_angstrom": {"Al174–O211": 2.57, "Al178–O241": 2.74}}, {"eV_higher": 0.62, "net_spin_moment_mu_B": 0, "new_bonds_angstrom": {"Ga18–F276": 2.12, "Ga19–F276": 2.02, "Ga22–F276": 2.14, "O204–Si269": 1.89, "O217–Al222": 2.14, "O219–Al232": 2.18, "Al231–O256": 2.15}, "broken_bonds_angstrom": {"Al174–O211": 2.52, "Al178–O241": 2.79, "O219–Al222": 2.81}}]}, "charge +1": {"HSE06": [{"eV_higher": 0.19, "net_spin_moment_mu_B": 1, "new_bonds_angstrom": {"Ga18–F276": 2.05, "Ga19–F276": 2.04, "Ga22–F276": 2.08, "O217–Al222": 2.26}, "broken_bonds_angstrom": {"Al178–O241": 2.59, "O219–Al222": 2.65}}], "r²SCAN": [{"eV_higher": 0.19, "net_spin_moment_mu_B": 1, "new_bonds_angstrom": {"Ga18–F276": 2.04, "Ga19–F276": 2.05, "Ga22–F276": 2.08}}]}, "charge 0": {"HSE06": [{"eV_higher": 0.49, "net_spin_moment_mu_B": 0, "new_bonds_angstrom": {"O217–Al222": 2.24, "Si269–F276": 1.6}, "broken_bonds_angstrom": {"Al178–O241": 2.64, "O219–Al222": 2.7, "O239–Si269": 2.59}}], "r²SCAN": [{"eV_higher": 0.11, "net_spin_moment_mu_B": 0, "new_bonds_angstrom": {"O191–Si205": 2.02, "O217–Al222": 2.21, "Al231–F276": 2.03, "Si269–F276": 1.66}, "broken_bonds_angstrom": {"O210–Al231": 3.59, "O219–Al222": 2.71, "O239–Si269": 3.35}}, {"eV_higher": 1.1, "net_spin_moment_mu_B": 0, "new_bonds_angstrom": {"Ga18–F276": 1.9, "Ga22–F276": 1.93}}]}}, "run_times": ["r²SCAN relaxation in our DFT code, 76 runs (274 to 276 atoms): 119 to 1,254 s each on 16 vCPUs (AMD EPYC, AMD EPYC 9755, AMD EPYC 9R45, Intel Xeon, Intel Xeon 6975P-C, Intel Xeon Platinum 8259CL).", "search of the defect's forms with the learned potential PET-MAD, 6 runs (274 to 276 atoms): 233 to 484 s each on 16 vCPUs (AMD EPYC, Intel Xeon).", "r²SCAN single point with a search for lower states in our DFT code, 12 runs (274 to 276 atoms): 134 to 1,734 s each on 16 vCPUs (AMD EPYC, AMD EPYC 9755, Intel Xeon, Intel Xeon 6975P-C).", "r²SCAN rough single points on the proposed forms in our DFT code, 14 runs (274 to 276 atoms): 44 to 230 s each on 16 vCPUs (AMD EPYC, AMD EPYC 9755, Intel Xeon, Intel Xeon 6975P-C).", "relaxations with a learned potential, and not DFT, 26 runs (274 to 276 atoms): 7 to 20 s each on one shared H100.", "HSE06 relaxation in our DFT code, 9 runs (274 to 276 atoms): 426 to 1,525 s each on 16 vCPUs (AMD EPYC, Intel Xeon).", "HSE06 single point with a search for lower states in our DFT code (275 atoms): 43 s on one H200.", "HSE06 relaxation in our DFT code, 8 runs (274 to 276 atoms): 543 to 4,145 s each on 32 vCPUs (AMD EPYC, AMD EPYC 9755, Intel Xeon).", "HSE06 single point with a search for lower states in our DFT code, 7 runs (274 atoms): 719 to 1,277 s each on 32 vCPUs (AMD EPYC, Intel Xeon).", "HISS single point with a search for lower states in our DFT code, 11 runs (274 to 275 atoms): 53 to 93 s each on one H100.", "TASK single point with a search for lower states in our DFT code, 10 runs (274 to 275 atoms): 13 to 23 s each on one H100.", "TASK single point with a search for lower states in our DFT code (275 atoms): 131 s on 16 vCPUs (AMD EPYC).", "r²SCAN relaxation in our DFT code, 21 runs (275 atoms): 13 to 29 s each on one H100.", "r²SCAN single point with a search for lower states in our DFT code, 3 runs (275 atoms): 13 to 20 s each on one H100.", "HSE06 relaxation in our DFT code, 5 runs (275 atoms): 18 to 43 s each on one H100.", "HSE06 single point with a search for lower states in our DFT code, 8 runs (275 to 276 atoms): 39 to 90 s each on one H100."]}